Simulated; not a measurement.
{"material": "amorphous Ta₀.₆Hf₀.₄O₂.₃ on Si", "family": "amorphous insulators on silicon, germanium and other cubic channels", "design": {"channel": "Si", "host": "Ta", "guest": "Hf", "share": 0.4, "nitrogen": 0}, "what": "one periodic stack of amorphous Ta₀.₆Hf₀.₄O₂.₃ and Si(001), with two interfaces", "formula": "Hf13Ta20O92Si88", "method": "A stack is periodic, with two abrupt interfaces on Si(001), and has no native oxide, interlayer, hydrogen or fixed charge. The insulator has just enough extra anions to take the electrons of the faces' cut bonds. The insulator was melted and quenched between the faces by the learned potential PET-MAD, with every mass set to 25 u, under restraints that keep the channel whole, its back bonds free of anions, the anions apart and the film unpolarised. Then r²SCAN relaxed it for up to about eight steps at one k-point, with the channel's inner planes held, and lined up the two sides by the potentials at their atoms. The insulator's edges are medians over 6 cells of the glass alone, which PET-MAD quenched and r²SCAN relaxed. They are from PBE0 with 1/ε∞ of exact exchange, in one snapshot of PET-MAD's zero-point and 300 K vibrations. The channel's edges are HSE06's at r²SCAN's lattice, with the valence edge raised as spin–orbit coupling raises r²SCAN's. The code is our DFT code, but for the channel's lattice and spin–orbit shift and the glass's ε∞, which are VASP's.", "check_against_measurements": {"summary": "This method failed its check, against internal photoemission from one group on 12 channels and photoemission from seven groups on silicon. Between channels, a change in the insulator's conduction edge over the channel's valence edge was 0.68 eV off (root mean square), where 0.5 was allowed and predicting no change gives 0.70. A change of insulator was 0.69 eV off for electrons, against 0.64, and 0.87 for holes, against 0.92. Without silica, both were about twice as far off as predicting no change. Against internal photoemission, the conduction edges of insulators other than silica lay 0.5 eV too low on silicon, on average, and 0.5 eV too high on germanium. Barriers for holes were 0.7 eV too high on average, and Al₂O₃'s and HfO₂'s on silicon 0.9 to 2.3 eV too high. Nine of the alloy channels weren't compared, SiGe among them. The channel's gap, which the barrier for electrons subtracts, is unchecked, as are the density, the permittivity and the bonds.", "properties": {}}, "caveats": ["The potential feels no long-range field, and it sets where the ions near the interface end up, and so the interface's dipole. Melting eight pairs again in r²SCAN moved their mean barriers by up to 0.7 eV, and the standard errors leave that out.", "A stack has a gap if r²SCAN gives it over 0.3 eV at its one k-point. The others are averaged in, and the mean is unsound if they are the majority.", "By our own rule, a cell is partly crystallised if its cations' strongest Bragg peak is over half a perfect crystal's. Glassy ones have 0.15 to 0.4 of it, and some lie between.", "The hybrid's gaps of these glasses can miss those of real films by about 2 eV either way. Silica's is 9.9 eV against a measured 8.9 (Afanas'ev and Stesmans, 2000)."], "against_photoemission": "This very pair wasn't compared. In the check's Ta₂O₅ on Si, the barrier for holes is 0.53 eV above one group's measured value. This design may miss by another amount.", "this_stack": {"electron_barrier_ev": 0.985, "hole_barrier_ev": 3.53, "r2scan_gap_at_one_k_point_ev": 1.263}, "mean_of_all_stacks": {"electron_barrier_ev": 0.899, "hole_barrier_ev": 3.616, "percent_with_a_gap": 100.0}, "partly_crystallised": false, "strongest_bragg_peak_of_the_cations": 0.215, "mean_atom_of_the_channel_faces": {"bonds_to_insulator_anions": 2.0, "bonds_to_insulator_cations": 0.0, "bonds_along_the_face": 0.0, "share_with_under_four_bonds": 0.0}, "largest_force_left_ev_angstrom": 0.144, "quench_ps": 13.8, "structure_from_learned_potential": {"lattice_angstrom": [[10.88, 0.0, 0.0], [0.0, 10.88, 0.0], [0.0, 0.0, 31.523]], "sites_fractional": [["Si", 0.0199, 0.0211, 0.4306], ["Si", 0.227, 0.2244, 0.4289], ["Si", 0.9816, 0.4779, 0.4273], ["Si", 0.2676, 0.7669, 0.4307], ["Si", 0.4653, 0.9779, 0.4305], ["Si", 0.7716, 0.2805, 0.4277], ["Si", 0.5162, 0.5119, 0.4371], ["Si", 0.7207, 0.7214, 0.4318], ["Si", 0.1255, 0.3711, 0.3867], ["Si", 0.3696, 0.1214, 0.3862], ["Si", 0.1217, 0.8724, 0.389], ["Si", 0.3768, 0.6196, 0.3909], ["Si", 0.6202, 0.3798, 0.3882], ["Si", 0.8722, 0.1244, 0.3893], ["Si", 0.6186, 0.8726, 0.3911], ["Si", 0.8707, 0.6252, 0.3887], ["Si", 0.9972, 0.247, 0.3446], ["Si", 0.2458, 0.996, 0.3441], ["Si", 0.9972, 0.7489, 0.3458], ["Si", 0.251, 0.5002, 0.346], ["Si", 0.4991, 0.2492, 0.3457], ["Si", 0.7463, 0.9972, 0.3471], ["Si", 0.4978, 0.7478, 0.346], ["Si", 0.748, 0.4999, 0.3446], ["Si", 0.125, 0.125, 0.302], ["Si", 0.375, 0.375, 0.302], ["Si", 0.125, 0.625, 0.302], ["Si", 0.375, 0.875, 0.302], ["Si", 0.625, 0.125, 0.302], ["Si", 0.875, 0.375, 0.302], ["Si", 0.625, 0.625, 0.302], ["Si", 0.875, 0.875, 0.302], ["Si", 0.0, 0.0, 0.2589], ["Si", 0.25, 0.25, 0.2589], ["Si", 0.0, 0.5, 0.2589], ["Si", 0.25, 0.75, 0.2589], ["Si", 0.5, 0.0, 0.2589], ["Si", 0.75, 0.25, 0.2589], ["Si", 0.5, 0.5, 0.2589], ["Si", 0.75, 0.75, 0.2589], ["Si", 0.125, 0.375, 0.2157], ["Si", 0.375, 0.125, 0.2157], ["Si", 0.125, 0.875, 0.2157], ["Si", 0.375, 0.625, 0.2157], ["Si", 0.625, 0.375, 0.2157], ["Si", 0.875, 0.125, 0.2157], ["Si", 0.625, 0.875, 0.2157], ["Si", 0.875, 0.625, 0.2157], ["Si", 0.0, 0.25, 0.1726], ["Si", 0.25, 0.0, 0.1726], ["Si", 0.0, 0.75, 0.1726], ["Si", 0.25, 0.5, 0.1726], ["Si", 0.5, 0.25, 0.1726], ["Si", 0.75, 0.0, 0.1726], ["Si", 0.5, 0.75, 0.1726], ["Si", 0.75, 0.5, 0.1726], ["Si", 0.125, 0.125, 0.1294], ["Si", 0.375, 0.375, 0.1294], ["Si", 0.125, 0.625, 0.1294], ["Si", 0.375, 0.875, 0.1294], ["Si", 0.625, 0.125, 0.1294], ["Si", 0.875, 0.375, 0.1294], ["Si", 0.625, 0.625, 0.1294], ["Si", 0.875, 0.875, 0.1294], ["Si", 0.0035, 0.0003, 0.0849], ["Si", 0.2455, 0.2519, 0.0843], ["Si", 0.0003, 0.503, 0.0857], ["Si", 0.2499, 0.7486, 0.0843], ["Si", 0.4978, 0.0066, 0.0861], ["Si", 0.752, 0.2443, 0.0871], ["Si", 0.4997, 0.5041, 0.0862], ["Si", 0.7433, 0.7536, 0.0863], ["Si", 0.1236, 0.3822, 0.0396], ["Si", 0.3722, 0.1263, 0.041], ["Si", 0.123, 0.8713, 0.04], ["Si", 0.3839, 0.6322, 0.0398], ["Si", 0.6226, 0.3686, 0.0474], ["Si", 0.8823, 0.1309, 0.0419], ["Si", 0.6257, 0.8878, 0.0428], ["Si", 0.866, 0.6244, 0.0448], ["Si", 0.9737, 0.2825, 0.9963], ["Si", 0.265, 0.9838, 0.9977], ["Si", 0.9685, 0.7627, 0.0002], ["Si", 0.2781, 0.4839, 0.9986], ["Si", 0.4818, 0.2755, 0.0009], ["Si", 0.7788, 0.9847, 0.0002], ["Si", 0.484, 0.7907, 0.9979], ["Si", 0.7561, 0.477, 0.0045], ["O", 0.0633, 0.3653, 0.6771], ["O", 0.8786, 0.3783, 0.4412], ["O", 0.042, 0.2723, 0.8123], ["O", 0.0773, 0.9489, 0.8941], ["O", 0.4371, 0.4009, 0.7091], ["Ta", 0.7088, 0.5501, 0.6357], ["O", 0.713, 0.249, 0.474], ["O", 0.9988, 0.6866, 0.9572], ["O", 0.7955, 0.5893, 0.5809], ["O", 0.6791, 0.5111, 0.7568], ["Ta", 0.3543, 0.9125, 0.8022], ["Ta", 0.6256, 0.1285, 0.5036], ["O", 0.2086, 0.2574, 0.7484], ["O", 0.9644, 0.8816, 0.7225], ["Ta", 0.4744, 0.8757, 0.8905], ["O", 0.3389, 0.3126, 0.8171], ["O", 0.8752, 0.1799, 0.6402], ["Hf", 0.5624, 0.6624, 0.7482], ["Ta", 0.6475, 0.1478, 0.9168], ["O", 0.1241, 0.1223, 0.4425], ["O", 0.5532, 0.4906, 0.6172], ["O", 0.3102, 0.8717, 0.8607], ["O", 0.4688, 0.563, 0.796], ["O", 0.8958, 0.7831, 0.8661], ["O", 0.0069, 0.632, 0.6358], ["O", 0.7483, 0.9874, 0.6907], ["O", 0.7744, 0.5915, 0.8979], ["Hf", 0.8839, 0.2759, 0.6952], ["O", 0.6915, 0.9688, 0.789], ["Ta", 0.9042, 0.7175, 0.5941], ["O", 0.4704, 0.9384, 0.6878], ["O", 0.6129, 0.5815, 0.686], ["O", 0.1318, 0.5916, 0.7159], ["O", 0.2854, 0.4795, 0.6525], ["O", 0.4948, 0.0461, 0.4757], ["Ta", 0.14, 0.6003, 0.5128], ["O", 0.4638, 0.4542, 0.4798], ["O", 0.0311, 0.2247, 0.9536], ["O", 0.5331, 0.4779, 0.8845], ["O", 0.7388, 0.0486, 0.9561], ["O", 0.3092, 0.2084, 0.6556], ["O", 0.8345, 0.4511, 0.6558], ["Ta", 0.3506, 0.8414, 0.6625], ["O", 0.5087, 0.0068, 0.9226], ["O", 0.2154, 0.7158, 0.4773], ["Hf", 0.9473, 0.6258, 0.9012], ["Hf", 0.3671, 0.3366, 0.5218], ["O", 0.1052, 0.0766, 0.6592], ["O", 0.065, 0.0741, 0.5789], ["O", 0.725, 0.0117, 0.463], ["O", 0.9265, 0.1531, 0.7373], ["O", 0.1114, 0.0413, 0.8102], ["Ta", 0.7571, 0.8549, 0.8354], ["O", 0.3653, 0.8728, 0.4444], ["O", 0.7328, 0.7152, 0.7982], ["O", 0.2879, 0.2272, 0.5638], ["O", 0.9102, 0.9326, 0.8115], ["Ta", 0.0, 0.5308, 0.685], ["O", 0.5253, 0.2397, 0.532], ["O", 0.2341, 0.5434, 0.9526], ["O", 0.3095, 0.9465, 0.6178], ["O", 0.5777, 0.3287, 0.8061], ["Hf", 0.0907, 0.758, 0.7403], ["O", 0.7127, 0.0214, 0.8657], ["O", 0.4022, 0.7025, 0.6291], ["O", 0.4976, 0.9679, 0.8377], ["Ta", 0.8207, 0.9262, 0.5022], ["O", 0.5545, 0.2312, 0.9587], ["Hf", 0.6042, 0.9726, 0.7298], ["Ta", 0.1027, 0.114, 0.9102], ["O", 0.2101, 0.0506, 0.9565], ["O", 0.5705, 0.1444, 0.7579], ["O", 0.3796, 0.3785, 0.9859], ["O", 0.9715, 0.9689, 0.477], ["O", 0.2128, 0.1799, 0.8725], ["O", 0.7586, 0.2731, 0.9031], ["O", 0.0413, 0.6699, 0.5538], ["Ta", 0.8495, 0.5682, 0.7761], ["O", 0.8918, 0.6623, 0.7125], ["O", 0.5456, 0.1891, 0.8676], ["O", 0.7064, 0.2862, 0.7026], ["O", 0.865, 0.3851, 0.9856], ["O", 0.9982, 0.4534, 0.894], ["O", 0.295, 0.4965, 0.8607], ["Ta", 0.2076, 0.2041, 0.8056], ["O", 0.9873, 0.6777, 0.7889], ["O", 0.622, 0.6169, 0.4467], ["O", 0.9149, 0.4444, 0.7357], ["O", 0.7264, 0.0387, 0.5417], ["Hf", 0.8981, 0.3281, 0.8648], ["O", 0.2514, 0.4917, 0.5338], ["Ta", 0.974, 0.0471, 0.6268], ["O", 0.1982, 0.8194, 0.7895], ["Hf", 0.2377, 0.1141, 0.6087], ["O", 0.8548, 0.4672, 0.8218], ["O", 0.4761, 0.8386, 0.7675], ["O", 0.7845, 0.2074, 0.816], ["Hf", 0.941, 0.115, 0.797], ["O", 0.9246, 0.875, 0.6354], ["O", 0.5553, 0.7681, 0.953], ["Hf", 0.61, 0.615, 0.9172], ["Ta", 0.2577, 0.6127, 0.8985], ["O", 0.6221, 0.7841, 0.874], ["O", 0.1203, 0.6943, 0.8751], ["O", 0.6777, 0.7932, 0.7224], ["Hf", 0.5866, 0.3441, 0.7414], ["O", 0.0393, 0.5234, 0.4736], ["O", 0.3647, 0.8759, 0.9833], ["O", 0.8673, 0.8437, 0.5549], ["O", 0.4052, 0.6964, 0.9021], ["Hf", 0.2548, 0.3331, 0.6929], ["Ta", 0.457, 0.433, 0.8336], ["Ta", 0.8286, 0.8318, 0.6905], ["O", 0.8731, 0.8734, 0.9873], ["Hf", 0.0649, 0.8613, 0.8407], ["O", 0.2842, 0.275, 0.4722], ["Ta", 0.6278, 0.1292, 0.8192], ["Ta", 0.4343, 0.5551, 0.661], ["O", 0.9627, 0.1565, 0.8754], ["O", 0.4138, 0.6694, 0.7087], ["O", 0.6608, 0.5358, 0.9708], ["O", 0.7646, 0.7231, 0.6411], ["O", 0.7808, 0.7744, 0.4761], ["O", 0.33, 0.0693, 0.7852], ["O", 0.2127, 0.8299, 0.6961]]}, "structure_after_r2scan": {"lattice_angstrom": [[10.88, 0.0, 0.0], [0.0, 10.88, 0.0], [0.0, 0.0, 31.523]], "sites_fractional": [["Si", 0.024, 0.0206, 0.43], ["Si", 0.2298, 0.223, 0.429], ["Si", 0.9834, 0.4769, 0.4276], ["Si", 0.2713, 0.7673, 0.4301], ["Si", 0.4678, 0.9771, 0.4297], ["Si", 0.7751, 0.2801, 0.427], ["Si", 0.5196, 0.5116, 0.4358], ["Si", 0.7229, 0.7196, 0.4317], ["Si", 0.1283, 0.3714, 0.3874], ["Si", 0.3721, 0.1216, 0.3863], ["Si", 0.1241, 0.8716, 0.3889], ["Si", 0.3782, 0.619, 0.3909], ["Si", 0.6229, 0.3784, 0.3881], ["Si", 0.8742, 0.123, 0.3894], ["Si", 0.6221, 0.8726, 0.3914], ["Si", 0.8733, 0.6246, 0.389], ["Si", 0.9988, 0.2477, 0.3448], ["Si", 0.2472, 0.9968, 0.344], ["Si", 0.9982, 0.7491, 0.3456], ["Si", 0.2517, 0.5004, 0.3458], ["Si", 0.5001, 0.2497, 0.3453], ["Si", 0.7476, 0.9975, 0.3467], ["Si", 0.4993, 0.7484, 0.346], ["Si", 0.7493, 0.5002, 0.3445], ["Si", 0.125, 0.125, 0.302], ["Si", 0.375, 0.375, 0.302], ["Si", 0.125, 0.625, 0.302], ["Si", 0.375, 0.875, 0.302], ["Si", 0.625, 0.125, 0.302], ["Si", 0.875, 0.375, 0.302], ["Si", 0.625, 0.625, 0.302], ["Si", 0.875, 0.875, 0.302], ["Si", 0.0, 0.0, 0.2589], ["Si", 0.25, 0.25, 0.2589], ["Si", 0.0, 0.5, 0.2589], ["Si", 0.25, 0.75, 0.2589], ["Si", 0.5, 0.0, 0.2589], ["Si", 0.75, 0.25, 0.2589], ["Si", 0.5, 0.5, 0.2589], ["Si", 0.75, 0.75, 0.2589], ["Si", 0.125, 0.375, 0.2157], ["Si", 0.375, 0.125, 0.2157], ["Si", 0.125, 0.875, 0.2157], ["Si", 0.375, 0.625, 0.2157], ["Si", 0.625, 0.375, 0.2157], ["Si", 0.875, 0.125, 0.2157], ["Si", 0.625, 0.875, 0.2157], ["Si", 0.875, 0.625, 0.2157], ["Si", 0.0, 0.25, 0.1726], ["Si", 0.25, 0.0, 0.1726], ["Si", 0.0, 0.75, 0.1726], ["Si", 0.25, 0.5, 0.1726], ["Si", 0.5, 0.25, 0.1726], ["Si", 0.75, 0.0, 0.1726], ["Si", 0.5, 0.75, 0.1726], ["Si", 0.75, 0.5, 0.1726], ["Si", 0.125, 0.125, 0.1294], ["Si", 0.375, 0.375, 0.1294], ["Si", 0.125, 0.625, 0.1294], ["Si", 0.375, 0.875, 0.1294], ["Si", 0.625, 0.125, 0.1294], ["Si", 0.875, 0.375, 0.1294], ["Si", 0.625, 0.625, 0.1294], ["Si", 0.875, 0.875, 0.1294], ["Si", 0.004, 0.9999, 0.0854], ["Si", 0.2463, 0.2516, 0.0846], ["Si", 0.0012, 0.5019, 0.0859], ["Si", 0.2509, 0.7481, 0.0845], ["Si", 0.4987, 0.0054, 0.0866], ["Si", 0.7526, 0.2439, 0.0877], ["Si", 0.4997, 0.5038, 0.0865], ["Si", 0.7446, 0.7524, 0.0867], ["Si", 0.1241, 0.3811, 0.0397], ["Si", 0.3734, 0.1253, 0.0419], ["Si", 0.1244, 0.8715, 0.0406], ["Si", 0.3845, 0.6312, 0.0394], ["Si", 0.6235, 0.3684, 0.0483], ["Si", 0.8829, 0.1304, 0.0425], ["Si", 0.6266, 0.8865, 0.0434], ["Si", 0.8671, 0.6234, 0.0453], ["Si", 0.9738, 0.2813, 0.9972], ["Si", 0.2669, 0.9835, 0.999], ["Si", 0.9699, 0.7632, 0.0021], ["Si", 0.2797, 0.4811, 0.9993], ["Si", 0.4831, 0.274, 0.0027], ["Si", 0.7802, 0.9836, 0.0017], ["Si", 0.485, 0.791, 0.9986], ["Si", 0.7573, 0.4759, 0.0058], ["O", 0.0769, 0.369, 0.6793], ["O", 0.881, 0.3772, 0.4418], ["O", 0.0564, 0.2758, 0.813], ["O", 0.0814, 0.9511, 0.8943], ["O", 0.4512, 0.4066, 0.7099], ["Ta", 0.7233, 0.5524, 0.636], ["O", 0.7146, 0.2474, 0.4731], ["O", 0.0034, 0.6889, 0.9587], ["O", 0.8098, 0.591, 0.5819], ["O", 0.6926, 0.5159, 0.7573], ["Ta", 0.3655, 0.9124, 0.8033], ["Ta", 0.6297, 0.1266, 0.503], ["O", 0.2254, 0.2634, 0.7503], ["O", 0.976, 0.886, 0.7229], ["Ta", 0.4799, 0.874, 0.8927], ["O", 0.3524, 0.3088, 0.8202], ["O", 0.8911, 0.1853, 0.6431], ["Hf", 0.5742, 0.6665, 0.748], ["Ta", 0.6502, 0.1481, 0.9187], ["O", 0.1255, 0.1229, 0.4432], ["O", 0.567, 0.494, 0.6177], ["O", 0.3171, 0.8706, 0.8615], ["O", 0.4787, 0.5639, 0.7946], ["O", 0.9013, 0.7849, 0.8676], ["O", 0.0215, 0.6371, 0.6375], ["O", 0.7601, 0.9907, 0.691], ["O", 0.7797, 0.5936, 0.8999], ["Hf", 0.9003, 0.2796, 0.698], ["O", 0.7001, 0.9708, 0.7902], ["Ta", 0.9187, 0.7202, 0.5936], ["O", 0.4833, 0.94, 0.6891], ["O", 0.6255, 0.5862, 0.6864], ["O", 0.1454, 0.5938, 0.7179], ["O", 0.2979, 0.4839, 0.6533], ["O", 0.4986, 0.0463, 0.4748], ["Ta", 0.146, 0.5989, 0.512], ["O", 0.469, 0.4516, 0.4789], ["O", 0.0291, 0.2248, 0.9534], ["O", 0.5392, 0.48, 0.8847], ["O", 0.7418, 0.0485, 0.9572], ["O", 0.3179, 0.212, 0.6582], ["O", 0.8478, 0.4552, 0.6579], ["Ta", 0.3641, 0.8424, 0.6636], ["O", 0.5116, 0.0089, 0.9232], ["O", 0.2204, 0.7141, 0.4767], ["Hf", 0.9526, 0.6289, 0.9031], ["Hf", 0.3745, 0.3369, 0.5207], ["O", 0.1177, 0.0757, 0.6612], ["O", 0.0786, 0.0816, 0.5808], ["O", 0.7307, 0.0089, 0.462], ["O", 0.9381, 0.1577, 0.7406], ["O", 0.1216, 0.0431, 0.8113], ["Ta", 0.7642, 0.858, 0.8371], ["O", 0.3688, 0.8725, 0.4447], ["O", 0.7433, 0.7174, 0.7995], ["O", 0.302, 0.2316, 0.5666], ["O", 0.9179, 0.9366, 0.8139], ["Ta", 0.0139, 0.5357, 0.6861], ["O", 0.5315, 0.2381, 0.5318], ["O", 0.2373, 0.5365, 0.9522], ["O", 0.3239, 0.9503, 0.6194], ["O", 0.5886, 0.3335, 0.807], ["Hf", 0.1027, 0.7618, 0.7407], ["O", 0.721, 0.0232, 0.8668], ["O", 0.4138, 0.7056, 0.6285], ["O", 0.5065, 0.9654, 0.8391], ["Ta", 0.8252, 0.9235, 0.501], ["O", 0.5569, 0.2312, 0.9599], ["Hf", 0.617, 0.9759, 0.7305], ["Ta", 0.108, 0.1153, 0.9114], ["O", 0.2123, 0.0519, 0.9576], ["O", 0.5816, 0.1473, 0.7587], ["O", 0.3806, 0.375, 0.9867], ["O", 0.9766, 0.9648, 0.4764], ["O", 0.2192, 0.1811, 0.8743], ["O", 0.7624, 0.2739, 0.9049], ["O", 0.0538, 0.6717, 0.5551], ["Ta", 0.8615, 0.5726, 0.7777], ["O", 0.9066, 0.6665, 0.7137], ["O", 0.5527, 0.1891, 0.868], ["O", 0.7228, 0.2911, 0.7059], ["O", 0.8648, 0.3834, 0.9862], ["O", 0.0044, 0.4562, 0.8963], ["O", 0.3014, 0.5026, 0.8585], ["Ta", 0.219, 0.2047, 0.8071], ["O", 0.9978, 0.6847, 0.7904], ["O", 0.6232, 0.6173, 0.4472], ["O", 0.9289, 0.4498, 0.7376], ["O", 0.7313, 0.0357, 0.5405], ["Hf", 0.9018, 0.3319, 0.868], ["O", 0.2575, 0.4896, 0.5324], ["Ta", 0.9868, 0.0513, 0.6282], ["O", 0.2071, 0.8228, 0.79], ["Hf", 0.2509, 0.1174, 0.6102], ["O", 0.8663, 0.4717, 0.8235], ["O", 0.4873, 0.8385, 0.7682], ["O", 0.7923, 0.2114, 0.8176], ["Hf", 0.9524, 0.1195, 0.8007], ["O", 0.9388, 0.8774, 0.6359], ["O", 0.5586, 0.7716, 0.9534], ["Hf", 0.6148, 0.6158, 0.9187], ["Ta", 0.2615, 0.6106, 0.899], ["O", 0.6295, 0.7862, 0.8753], ["O", 0.125, 0.6962, 0.8766], ["O", 0.6921, 0.7967, 0.7236], ["Hf", 0.5989, 0.349, 0.7428], ["O", 0.041, 0.5229, 0.474], ["O", 0.3668, 0.8768, 0.9833], ["O", 0.8743, 0.8443, 0.5556], ["O", 0.4083, 0.6951, 0.9039], ["Hf", 0.2682, 0.3392, 0.6948], ["Ta", 0.4644, 0.4371, 0.8338], ["Ta", 0.8409, 0.8357, 0.6906], ["O", 0.8738, 0.8724, 0.9881], ["Hf", 0.0727, 0.8612, 0.8416], ["O", 0.2877, 0.2695, 0.4732], ["Ta", 0.6374, 0.1318, 0.8201], ["Ta", 0.4475, 0.5592, 0.6603], ["O", 0.9697, 0.1603, 0.8744], ["O", 0.427, 0.6774, 0.7075], ["O", 0.6619, 0.5347, 0.9716], ["O", 0.7788, 0.7247, 0.6422], ["O", 0.7842, 0.7706, 0.4764], ["O", 0.3409, 0.0692, 0.7865], ["O", 0.2244, 0.8317, 0.6964]]}, "definitions": "The barrier for holes is the channel's valence edge less the insulator's, and that for electrons is the insulator's conduction edge less the channel's. By our own rule, the glass's valence edge passes over one filled level for every 20 anions, which in oxides usually puts it 0.2 to 0.7 eV under the highest, and with nitrogen can put it further. Its conduction edge passes over up to as many empty levels that are spread over fewer than ten atoms.", "run_times": ["r²SCAN and HSE06 on the channel's crystal in our DFT code (8 atoms): 26 s on 16 vCPUs (Intel Xeon).", "melt, quench and vibrations of the glass with PET-MAD, 6 runs (99 atoms): 2,014 to 2,420 s each on 4 vCPUs (AMD EPYC).", "r²SCAN relaxation of the glass in our DFT code, 6 runs (99 atoms): 110 to 450 s each on 16 vCPUs (AMD EPYC, Intel Xeon).", "levels of the glass in our DFT code, once with HSE06 and twice with dielectric-dependent PBE0, 6 runs (99 atoms): 310 to 580 s each on 16 vCPUs (AMD EPYC, Intel Xeon).", "melt and quench of the insulator on the channel with PET-MAD, 10 runs (213 atoms): 583 to 1,486 s each on 16 vCPUs (AMD EPYC, Intel Xeon).", "r²SCAN relaxation of the stack in our DFT code, 10 runs (213 atoms): 142 to 444 s each on 16 vCPUs (AMD EPYC, Intel Xeon)."]}